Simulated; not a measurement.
{"formula": "LuPd3", "space_group": "Pm-3m", "property": "relaxed structure and ground state", "method": {"name": "B3LYP", "program": "dft", "in_general": "The crystal is relaxed with density functional theory in a plane-wave PAW code, using B3LYP, a hybrid functional that was fitted to molecules, with a fifth of exact exchange, with spin. DFT starts from a learned potential's guess (PET-MAD or PET-OMat) where that lies near the starting structure, and from the starting structure too where the guess goes far. A few collinear magnetic orders are tried wherever a moment survives, and the relaxation keeps the starting symmetry unless such an order lowers it. All this is at 0 K, for perfectly ordered crystals, without zero-point energy, spin–orbit coupling, a Hubbard U or long-range dispersion forces. Here r²SCAN relaxes each crystal first and searches its magnetic orders. B3LYP then relaxes it again on a coarser k-mesh, and its energy is corrected to the usual mesh by the change that r²SCAN shows between the two. In HSE06, where we tested it, that leaves an error of about 2 meV per atom in an insulator, and up to 20 in a metal. Where both functionals give a crystal no moments and a gap of over 0.15 eV, and r²SCAN shows that the coarser mesh displaces its structure, that is corrected in the same way."}, "notes": ["B3LYP began from r²SCAN's result, and ran on a coarser k-mesh. Its energy is corrected to the usual mesh by the change that r²SCAN shows between the two, which in a metal leaves it uncertain by 5 to 20 meV per atom."], "values": {"volume_Å3_per_atom": 17.6, "density_g_per_cm3": 11.66, "formation_energy_eV_per_atom": -1.083, "band_gap_eV": 0.0, "magnetic_order": "none"}, "structure": {"cell": {"a": 4.129}, "sites": [["Lu", "1a", 0, 0, 0], ["Pd", "3c", 0, 0.5, 0.5]], "relaxed_in": "B3LYP", "starting_structure": "a measured one from the Crystallography Open Database", "before_relaxation": {"space_group": "Pm-3m", "cell": {"a": 4.029}, "sites": [["Lu", "1a", 0, 0, 0], ["Pd", "3c", 0, 0.5, 0.5]]}}, "measured": ["Measured at an unlisted temperature: a = 4.029 Å (Erdmann and Keller, Journal of Solid State Chemistry 7, 40, 1973; COD 1523562). The relaxed volume is 7.6% larger."], "notes_on_the_results": {"notes": ["Relaxed LuPd₃: space group Pm-3m, 4 atoms in the primitive cell, 17.60 Å³ per atom, 11.66 g/cm³", "Neighbours: Lu has 12 Pd at 2.92 Å [cuboctahedron]. Pd has 4 Lu at 2.92 Å and 8 Pd at 2.92 Å [cuboctahedron].", "Formation energy: −1.083 eV per atom, from hcp Lu (space group P6_3/mmc, ferromagnetic in the lowest state that our search found in B3LYP, unlike the real metal) and fcc Pd (space group Fm-3m, ferromagnetic in the lowest state that our search found in B3LYP, unlike the real metal).", "Magnetism: no moments. No lower state with moments came from a search in r²SCAN, or from a start with high spins in B3LYP.", "r²SCAN had relaxed the crystal to 16.60 Å³ per atom.", "Band gap (B3LYP): none, so it is a metal."]}, "run_times": {"this_calculation": ["r²SCAN single point, 6 runs (4 atoms): from 3 s (500 k-points, spin-polarised, light settings) to 7 s (3,456 k-points) on 4 vCPUs (AMD EPYC), summing to 24 s.", "r²SCAN relaxation, 2 runs (4 atoms): 4 s (9×9×9 k-mesh, 5 steps) and 13 s (3,456 k-points, 4 steps) on 4 vCPUs (AMD EPYC).", "B3LYP single point, 3 runs (4 atoms, 500 k-points): from 30 s to 1.8 min (spin-polarised) on 16 vCPUs (AMD EPYC), summing to 3.8 min.", "B3LYP relaxation (4 atoms, 500 k-points, 5 steps): 88 s on 16 vCPUs (AMD EPYC).", "Together these used 88 vCPU-minutes."]}}